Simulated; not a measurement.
{"formula": "Pd4CuSn", "space_group": "C2/m", "property": "electric field gradients and quadrupole couplings", "method": {"name": "r²SCAN", "program": "our DFT code", "known_error": "In our tests on 74 crystals, 83 quadrupole couplings of various elements lay typically 10% from the measured ones, and within 25% four times in five, though small ones can be far off."}, "notes": ["The gradients are for atoms at rest. Vzz is the tensor's principal value of largest size. A coupling is the size of eQVzz/h, for the isotope's tabulated quadrupole moment Q (Stone, IAEA, INDC(NDS)-0833, 2021). A site's number counts its element's sites in the structure's order.", "Spin–orbit coupling is left out, which can move the gradients at and beside Sn. In our tests it moved some heavy elements' by next to nothing, and Bi's in Bi₂Se₃ by over half."], "caution": "Some of these results are doubtful; see the notes after them.", "structure": {"cell": {"a": 8.926, "b": 3.794, "c": 5.668, "beta": 108.48}, "sites": [["Pd", "4i", 0.334, 0, 0.163], ["Pd", "4i", 0.3412, 0, 0.6761], ["Cu", "2a", 0, 0, 0], ["Sn", "2c", 0, 0, 0.5]], "relaxed_in": "r²SCAN", "starting_structure": "a calculated one from the Alexandria database"}, "values": {"sites": {"Pd1": {"Vzz_1e21_V_per_m2": -3.55, "asymmetry": 0.48, "isotope": "105Pd", "quadrupole_coupling_size_MHz": 56.6, "highest_NQR_line_MHz": 16.3}, "Pd2": {"Vzz_1e21_V_per_m2": -3.42, "asymmetry": 0.17, "isotope": "105Pd", "quadrupole_coupling_size_MHz": 54.6, "highest_NQR_line_MHz": 16.3}, "Cu": {"Vzz_1e21_V_per_m2": 3.0, "asymmetry": 0.86, "Vzz_axis": "along c (towards a neighbouring Sn)", "isotope": "63Cu", "quadrupole_coupling_size_MHz": 16.0, "highest_NQR_line_MHz": 8.9}, "Sn": {"Vzz_1e21_V_per_m2": 4.18, "asymmetry": 0.33}}}, "ground_state": {"method": "r²SCAN", "program": "our DFT code", "energy_above_hull_meV_per_atom": 53, "magnetic_order": "none"}, "notes_on_the_results": {"notes": ["By Löwdin's projections, Cu's d orbitals hold 9.77 electrons, and dxy + dx²−y² − (dxz + dyz)/2 − dz² is +0.02, with z along the axis of Vzz. These counts move charge from anions to cations, so they compare only between sites with like neighbours, and to about 0.03 electron. A positive imbalance makes Vzz more positive, but uneven p orbitals, which aren't counted, often outweigh it.", "The gradient at Pd1 and Pd2 is what is left of large parts that cancel. In our repeats of gradients over 0.3 × 10²¹ V/m² that passed our other checks, our DFT code's and VASP's sizes differed by over a quarter at 3 of 36 sites of Pd and 12 of 55 of Pt.", "At Pd1, Pd2 and Sn, a coarser mesh of k-points may change the gradient by up to a quarter, or by 0.04 × 10²¹ V/m² where it is small.", "Where the asymmetry is near 1, Vzz's sign and axis say little."]}, "run_times": {"this_property": ["Our DFT code, r²SCAN single point with electric field gradients, 2 runs (6 atoms): 11 s (2,160 k-points) and 38 s (4,500 k-points) on 16 vCPUs (AMD EPYC).", "Our DFT code, r²SCAN single point (6 atoms, 972 k-points): 78 s on 4 vCPUs (Intel Xeon).", "Together these used 18 vCPU-minutes."]}}